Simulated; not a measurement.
{"formula": "Ag3AuS2", "space_group": "R32", "property": "lattice thermal conductivity", "of": {"temperature_K": 600}, "method": {"name": "the phonons' Boltzmann equation by relaxation times, with three-phonon and isotope scattering, and wave-like tunnelling between branches, on forces from r²SCAN", "program": "The DFT code and phono3py 4.13, with our own scripts for the force constants", "known_error": "In our tests near 300 K, some in PBEsol, crystals that were too anharmonic for this method or had imaginary modes came out at 0.3 to 4 times the measured value."}, "notes": ["Ag and Au are ordered here on sites with like surroundings, over which a real sample may mix them at random. The conductivity is the ordered model's. Scattering by disorder is left out, so the disordered alloy's may be several times lower, above all where it mixes unlike masses.", "Wavevectors q are in the reciprocal axes of the conventional cell.", "The values leave out spin–orbit coupling.", "The remaining notes are on the crystal's structure and ground state.", "r²SCAN puts Cu's and Ag's filled d levels too high, so such a compound's gap is typically 0.6 to 1.1 eV too narrow, and can close."], "caution": "Some of these results are doubtful; see the notes after them.", "values": {"conductivity_W_per_m_K": null}, "structure": {"cell": {"a": 7.601, "c": 8.554}, "sites": [["Ag", "9d", 0.6073, 0, 0], ["Au", "3a", 0, 0, 0], ["S", "6c", 0, 0, 0.2686]], "relaxed_in": "r²SCAN", "starting_structure": "a calculated one from the Alexandria database"}, "ground_state": {"method": "r²SCAN", "program": "dft", "energy_above_hull_meV_per_atom": 21, "magnetic_order": "none"}, "notes_on_the_results": {"notes": ["The conductivity isn't settled, since the fitted force constants give imaginary phonons, among them one of 1i cm⁻¹ at q = (0, 1/2, 1) (in the Brillouin zone of R32), moving the atoms mostly perpendicular to c, with 78% of its kinetic energy on Ag and 18% on Au, which may be the fit's error or a real instability.", "With the imaginary modes simply left out, phono3py gives 0.40 W/(m K) at 600 K, as a mean over directions, with principal values from 0.39 to 0.40. That is by relaxation times and tunnelling, and without four-phonon scattering. It may be far off, and counts as no value. In our test in DFT, five real crystals with modes of up to 110i cm⁻¹ came out at 0.3 to 1.9 times their measured conductivities.", "Its harmonic spectrum, by frozen waves, leaves it unsettled whether any mode is imaginary. The lowest came out at 4i cm⁻¹ at q = (0, 1/2, 1).", "The remaining notes are on the crystal's structure and ground state.", "Another structure of this formula, one from the Materials Project in space group I4_132, lies 15 meV per atom below the crystal."]}, "run_times": {"this_property": ["Drawing of randomly displaced supercells: 2 s on 4 vCPUs (AMD EPYC).", "r²SCAN single point, 168 runs: from 15 s (18 atoms, 18 k-points) to 39 s (30 atoms, 12 k-points) on 4 vCPUs (AMD EPYC), summing to 75 min.", "r²SCAN single point, 22 runs (30 atoms): from 11 s (16 k-points) to 21 s (24 k-points) on 16 vCPUs (AMD EPYC), summing to 5.0 min.", "r²SCAN DFPT permittivity and Born charges with their ground state (6 atoms, 5×5×5 k-mesh, further k-points of its own for the field's response): 48 s on 4 vCPUs (AMD EPYC).", "phono3py, harmonic phonons, after a fit of force constants to given forces (6 atoms, 2,187 q-points): 4.9 min on 16 vCPUs (AMD EPYC).", "phono3py, phonon Boltzmann transport by relaxation times with three-phonon scattering, after a fit of force constants to given forces (6 atoms, 2,187 q-points): 2.8 min on 16 vCPUs (Intel Xeon).", "Together these used 8.5 vCPU-hours."]}}